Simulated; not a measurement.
{"step": "Si–H + HF → Si–F + H₂", "site": "a dangling bond on Si, backed by two N and one O", "place": "1.9 Å into the amorphous Si₄O₅N₂ from interface 1, Si(001) under Si₄O₅N₂", "stack": "Si₄O₅N₂ on Si(001)", "series": ["a molecule that takes the H off one passivated site (at H150, a dangling bond on Si, backed by two N and one O) in a stack of Si₄O₅N₂ on Si(001), by the molecule", "the step X–H + HF → X–F + H₂ (X is the site's own atom), at the dangling bonds in a stack of Si₄O₅N₂ on Si(001)"], "model": "The clean cell has 236 atoms and is 11.5 × 11.5 Å in the plane. It repeats 18 Å of Si and 11 Å of amorphous Si₄O₅N₂, with no vacuum. In the plane the Si has r²SCAN's lattice constant (a = 5.444 Å). The film is one small, fully bonded network of about 2.4 g/cm³, which stands in for the glass. The channel's atoms with one, two and three bonds to O or N number 4, 4 and 1 at interface 1, and 4, 5 and 3 at interface 2. The cell is one of 48 networks that were annealed by switching bonds under a model of springs, with six H atoms on chosen sorts of site. The learned potential PET-MAD relaxed the lowest, and r²SCAN chose among eight for a low energy, a clean gap, a small field in the channel and a usual density. The cell was aged until 47 anneals and pushes with PET-MAD proposed nothing that r²SCAN put 0.01 eV lower. r²SCAN then relaxed its atoms and its period. A real interface has many local structures, and this is only one.", "method": "Plane-wave PAW DFT in our DFT code, with waves that fade out about a cutoff of 510 eV and end at 561, the one k-point (¼, ¼, ¼) and 0.01 eV of Gaussian smearing. A model of springs sketched routes for this step, with its possible partners and the sides from which they meet. A learned potential followed those, and proposed 2 routes. The meta-GGA r²SCAN took a single point at each one's top, and relaxed the ends of each, with all atoms free in a fixed lattice. It ran a climbing-image nudged elastic band of five inner images on 1 of them. The screened hybrid HSE06 then relaxed that route's ends and band again. The values in the double range-separated hybrid HISS are single points on HSE06's structures. The values in r²SCAN+rVV10 and the GGA RPBE are single points on r²SCAN's structures. The periodic images of each stage's fitted dipole are removed by this study's own model of layered dielectrics. Every functional's start, top and end were solved with a search for lower electronic states. This is one step at one site of one model, and another mechanism can be lower. The energies have no vibrations, tunnelling or temperature.", "known_errors": "Against 10 measured activation energies of H₂'s reaction with dangling bonds and of the H's loss, with zero-point terms, HSE06 was 0.35 eV off on average (16% of their size). That missed our marks, but beat predicting no change between like cases. The others' mean misses were: HISS 0.36 eV (17%), r²SCAN 0.39 eV (18%). At the Si and Ge of a channel, its barriers counted from H₂ in the gas were on average 0.33 eV too low (21%), and its energies to free an H atom 0.48 eV too high (18%). Some of the measured barriers count from H₂ dissolved in the oxide, which could move that first error by 0.1 eV (6%) either way. Those are all in Si, SiGe, SiC or SiO₂, and no other material's, passivant's or step's energy was checked. In 162 cases drawn at random, a wider search from another seed found a top over 0.1 eV lower in r²SCAN for 11, by up to 1.05 eV (65% of its barrier). In 124 cases, VASP's r²SCAN barrier on the same structures differed by 0.01 eV on average (0.9%). A site alone was relaxed once from the clean stack's structure, with no search for lower forms. ", "conventions": "The reaction energy is the end's less the start's. Each is this route's own local minimum, with the reactants or the products side by side, and their lowest form can lie well under it. Atoms keep their numbers in the clean stack, but for added ones and the site's own H, which follow those, and z runs across the layers. Each near atom is given in one periodic image, so a bond may cross the cell's edge. An IAO charge is an atom's charge in our DFT code's intrinsic atomic orbitals.", "bonds_in_HSE06": {"broken": ["Si149–H237", "F238–H239"], "formed": ["Si149–F238", "H237–H239"]}, "barrier_eV": {"HSE06": 1.75, "HISS": 1.86, "r²SCAN": 1.62, "r²SCAN+rVV10": 1.61, "RPBE": 1.7}, "reverse_barrier_eV": {"HSE06": 2.67, "HISS": 2.84, "r²SCAN": 2.68, "r²SCAN+rVV10": 2.67, "RPBE": 2.57}, "reaction_energy_eV": {"HSE06": -0.93, "HISS": -0.99, "r²SCAN": -1.06, "r²SCAN+rVV10": -1.06, "RPBE": -0.87}, "eV over the neutral passivated site alone and HF in the gas": {"start": {"HSE06": -0.24, "HISS": -0.26, "r²SCAN": -0.36, "r²SCAN+rVV10": -0.5, "RPBE": -0.06}, "top": {"HSE06": 1.51, "HISS": 1.59, "r²SCAN": 1.26, "r²SCAN+rVV10": 1.11, "RPBE": 1.63}, "end": {"HSE06": -1.17, "HISS": -1.25, "r²SCAN": -1.42, "r²SCAN+rVV10": -1.56, "RPBE": -0.93}}, "eV over the neutral passivated site alone and H₂ in the gas": {"start": {"HSE06": 0.94, "HISS": 0.98, "r²SCAN": 1.03, "r²SCAN+rVV10": 0.94, "RPBE": 0.97}, "top": {"HSE06": 2.68, "HISS": 2.84, "r²SCAN": 2.65, "r²SCAN+rVV10": 2.55, "RPBE": 2.66}, "end": {"HSE06": 0.01, "HISS": 0.0, "r²SCAN": -0.03, "r²SCAN+rVV10": -0.12, "RPBE": 0.1}}, "reaction_energy_between_the_separated_parts_eV": {"HSE06": -1.17, "HISS": -1.25, "r²SCAN": -1.39, "r²SCAN+rVV10": -1.44, "RPBE": -1.03}, "agreement_of_the_functionals": {"spread_of_the_barrier": "0.25 eV, or 14% of HSE06's barrier", "all_give_the_reaction_energy_one_sign": true}, "paths": {"HSE06": {"distance_along_it_angstrom": [0.0, 1.73, 3.42, 6.06, 8.6, 9.72, 11.16], "uncorrected_energy_eV": [0.0, 0.24, 1.75, -0.44, -0.9, -0.92, -0.93], "lengths_angstrom": {"Si149–H237": [1.46, 1.47, 1.66, 3.55, 4.17, 4.78, 4.38], "Si149–F238": [3.93, 3.29, 1.91, 1.58, 1.58, 1.58, 1.58], "H237–H239": [2.27, 1.6, 0.95, 0.74, 0.74, 0.74, 0.74], "F238–H239": [0.93, 0.93, 1.19, 2.12, 2.9, 2.62, 3.46]}}, "r²SCAN": {"distance_along_it_angstrom": [0.0, 1.64, 3.44, 5.69, 7.71, 9.42, 10.88], "uncorrected_energy_eV": [0.0, 0.21, 1.62, -0.34, -0.94, -1.03, -1.06], "lengths_angstrom": {"Si149–H237": [1.46, 1.47, 1.65, 3.21, 4.08, 4.34, 4.48], "Si149–F238": [3.92, 3.36, 1.93, 1.58, 1.58, 1.58, 1.58], "H237–H239": [2.27, 1.62, 0.96, 0.73, 0.74, 0.74, 0.74], "F238–H239": [0.94, 0.93, 1.19, 2.07, 2.61, 2.78, 3.5]}}}, "hydrogen's_vibrations_in_r²SCAN": {"moving_atoms_with_all_others_held": ["H237", "H239"], "harmonic_modes_per_cm": {"start": [583, 664, 808, 949, 2311, 3583], "top": ["714i", 602, 1109, 1239, 1802, 2220], "end": [89, 145, 184, 263, 276, 4406]}, "zero_point_energy_to_add_eV": {"barrier": {"H": -0.119, "D": -0.084}, "reverse_barrier": {"H": 0.1, "D": 0.071}, "reaction_energy": {"H": -0.219, "D": -0.155}}}, "rates": {"about": "Estimates as (kT/h) exp(−barrier/kT), with any zero-point term above, and with no entropy or tunnelling. They are for atoms that already lie as at that end, so the supply of a reactant isn't in them. A barrier under 0.15 eV has none, nor has a path with no top between its ends, or an end that is held or that lies over a dip. The isotope ratio is from the harmonic partition functions of the modes above. An error of 0.1 eV is a factor of 18 at 125 °C, and of 6 at 400 °C.", "forward at 125 °C": {"log10_per_second": {"HSE06": -7.7, "HISS": -9.1, "r²SCAN": -6.1, "r²SCAN+rVV10": -6.0, "RPBE": -7.1}, "spread_in_decades": 3.1, "rate_over_that_with_D_for_every_moving_H": 3.3}, "forward at 400 °C": {"log10_per_second": {"HSE06": 0.9, "HISS": 0.1, "r²SCAN": 1.9, "r²SCAN+rVV10": 2.0, "RPBE": 1.3}, "spread_in_decades": 1.9, "rate_over_that_with_D_for_every_moving_H": 2.3}, "reverse at 125 °C": {"log10_per_second": {"HSE06": -22.1, "HISS": -24.3, "r²SCAN": -22.3, "r²SCAN+rVV10": -22.1, "RPBE": -20.9}, "spread_in_decades": 3.4, "rate_over_that_with_D_for_every_moving_H": 1.3}, "reverse at 400 °C": {"log10_per_second": {"HSE06": -7.6, "HISS": -8.9, "r²SCAN": -7.7, "r²SCAN+rVV10": -7.6, "RPBE": -6.8}, "spread_in_decades": 2.1, "rate_over_that_with_D_for_every_moving_H": 1.6}}, "electrons_in_HSE06": {"gap of Si, eV": 1.13, "start": {"iao_charges": {"H237": -0.16, "F238": -0.52, "H239": 0.47, "Si149": 1.39}}, "top": {"iao_charges": {"H237": -0.16, "F238": -0.52, "H239": 0.34, "Si149": 1.57}}, "end": {"iao_charges": {"H237": 0.02, "F238": -0.53, "H239": -0.02, "Si149": 1.74}}}, "ends_in_HSE06": {"start": [{"atom": "H237", "bonds_angstrom": {"Si149": 1.463}}, {"atom": "F238", "bonds_angstrom": {"H239": 0.935}}, {"atom": "H239", "bonds_angstrom": {"F238": 0.935}}, {"atom": "Si149", "bonds_angstrom": {"H237": 1.463, "O197": 1.622, "N126": 1.737, "N128": 1.775}, "bond_angles_degrees": [103.9, 107.1, 108.7, 109.1, 109.3, 118.4]}], "end": [{"atom": "H237", "bonds_angstrom": {"H239": 0.745}}, {"atom": "F238", "bonds_angstrom": {"Si149": 1.58}}, {"atom": "H239", "bonds_angstrom": {"H237": 0.745}}, {"atom": "Si149", "bonds_angstrom": {"F238": 1.58, "O197": 1.606, "N126": 1.723, "N128": 1.756}, "bond_angles_degrees": [102.1, 107.1, 108.3, 109.4, 109.7, 119.7]}]}, "near_atoms_in_HSE06_angstrom": {"start": {"H239": [-0.41, -0.88, 1.67], "H237": [0.4, 0.27, -0.11], "F238": [-0.51, -1.78, 1.44], "Si149": [1.4, 0.48, -1.15], "O190": [-0.11, 0.75, 2.36], "O197": [0.56, 0.39, -2.53], "O196": [2.34, 0.09, 1.54], "N128": [2.74, -0.66, -0.89], "Si161": [1.48, 1.21, 2.3], "N126": [2.06, 2.08, -1.0], "O215": [-0.34, 3.11, -0.22], "Si175": [1.26, 3.15, 0.05], "O218": [1.52, 2.65, 1.59], "Si179": [3.28, -0.95, 0.71], "Si170": [-1.04, 0.9, 3.71], "Si111": [0.05, 0.2, -4.08], "H146": [1.27, -2.17, 3.3], "Si178": [3.95, -0.58, -2.08], "O217": [-1.14, -0.57, 4.4], "Si165": [3.64, 2.35, -1.61], "N145": [1.36, -1.64, 4.16], "N132": [-2.26, -4.06, -0.46], "N131": [4.01, 1.05, -2.62], "O191": [-4.42, -2.29, -0.06], "O186": [-1.78, -4.55, 2.63], "H144": [-4.45, -1.82, 2.69]}, "top, those over 0.1 Å from the start": {"H239": [0.0, 0.0, 0.0], "H237": [0.17, 0.94, -0.08], "F238": [0.34, -1.08, -0.37], "Si149": [1.35, 0.38, -1.1]}, "end, those over 0.1 Å from the start": {"H239": [-1.7, -1.75, 1.9], "H237": [-1.62, -1.51, 1.2], "F238": [0.31, 0.19, -0.14]}}, "run_times": ["r²SCAN relaxation in our DFT code (236 atoms): 60 s on 16 vCPUs (AMD EPYC).", "r²SCAN single point with a search for lower states in our DFT code, 5 runs (236 to 238 atoms): 93 to 149 s each on 16 vCPUs (AMD EPYC).", "sketches of the reaction's routes from a model of springs: 5 s on 2 vCPUs (AMD EPYC).", "searches for saddles and their ends with a learned potential, and not DFT (238 atoms): 42 s on one shared H100.", "r²SCAN single point in our DFT code, 2 runs (238 atoms): 44 to 47 s each on 16 vCPUs (AMD EPYC).", "r²SCAN relaxation of a reaction's end in our DFT code, 5 runs (236 to 238 atoms): 72 to 170 s each on 16 vCPUs (AMD EPYC).", "r²SCAN elastic band in our DFT code (238 atoms): 1,011 s on 16 vCPUs (AMD EPYC).", "HSE06 relaxation in our DFT code (236 atoms): 245 s on 16 vCPUs (AMD EPYC).", "HSE06 single point with a search for lower states in our DFT code, 2 runs (236 to 238 atoms): 29 to 30 s each on one H200.", "HSE06 relaxation of a reaction's end in our DFT code, 3 runs (236 to 238 atoms): 13 to 23 s each on one H200.", "HSE06 elastic band in our DFT code (238 atoms): 131 s on one H200.", "HSE06 single point with a search for lower states in our DFT code, 3 runs (236 to 238 atoms): 33 to 36 s each on one H100.", "HISS single point with a search for lower states in our DFT code, 4 runs (236 to 238 atoms): 46 to 51 s each on one H200.", "HISS single point with a search for lower states in our DFT code (238 atoms): 47 s on one H100.", "RPBE single point with a search for lower states in our DFT code, 5 runs (236 to 238 atoms): 70 to 94 s each on 16 vCPUs (AMD EPYC).", "r²SCAN+rVV10 single point with a search for lower states in our DFT code, 5 runs (236 to 238 atoms): 97 to 316 s each on 16 vCPUs (AMD EPYC, Intel Xeon).", "r²SCAN displacements of hydrogen in our DFT code, 3 runs (238 atoms): 258 to 387 s each on 16 vCPUs (AMD EPYC, Intel Xeon)."]}